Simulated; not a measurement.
{"formula": "SrCa3Zn8", "space_group": "R3m", "property": "optical response and colour of a metal", "method": {"name": "r²SCAN", "program": "dft", "known_error": "In our tests on 21 metals, its reflectance near 633 nm missed the measured one by 4 percentage points in the median, but by 19 to 28 in copper, TiN and AuAl₂, and in an earlier test by 38 in VN."}, "notes": ["The spectrum is that of independent particles, without local fields or spin–orbit coupling. The free electrons' damping isn't calculated, but taken as 0.1 eV. The transitions between bands are smeared by 0.1 eV, and their lifetimes, which would smooth peaks and dips, are left out.", "A reflectance is a flat surface's at normal incidence, and the colour is that of its mirror reflection in daylight. They and ε are means over polarisations. The film is free-standing and has that mean ε, and the sunlight is AM1.5G. The sphere is far smaller than the wavelength, and a value for a range is a mean over photon energy. The dip is the lowest clear local minimum from 390 to 750 nm, and its place is only rough.", "The lowest plasmon is taken as the first energy at which ε₁ rises through zero with an ε₂ under 2, or under 5 if that zero is sharp. The strongest peak of energy loss can lie far higher. Over 8 eV ε₁ often grazes zero, so the plasmon can be many eV wide, and another zero could have counted. Its energy hasn't been tested against measurement."], "structure": {"cell": {"a": 5.562, "c": 27.242}, "sites": [["Sr", "3a", 0, 0, 0], ["Ca", "3a", 0, 0, 0.1255], ["Ca", "3a", 0, 0, 0.4995], ["Ca", "3a", 0, 0, 0.6237], ["Zn", "3a", 0, 0, 0.3112], ["Zn", "3a", 0, 0, 0.8128], ["Zn", "9b", 0.1657, 0.8343, 0.3973], ["Zn", "9b", 0.1681, 0.8319, 0.8941]], "relaxed_in": "r²SCAN", "starting_structure": "a calculated one from the Alexandria database"}, "values": {"unscreened_plasma_energy_of_free_electrons_eV": 5.43, "polarisation_of_plasmon_and_onset": "none, as they are those of the mean ε", "lowest_plasmon_eV": 11.37, "interband_onset_eV": null, "reflectance_percent": {"450 nm": 73, "550 nm": 69, "633 nm": 82, "650 nm": 83}, "permittivity_at_633_nm": {"ε1": -16, "ε2": 8.0}, "dip_in_reflectance": {"wavelength_nm": 540, "reflectance_percent": 69}, "interband_ε2": {"0.5 eV": 66, "0.75 eV": 38, "1 eV": 31, "1.25 eV": 40, "1.5 eV": 25, "2 eV": 7.2, "3 eV": 4.4, "5 eV": 6.5}, "plasmonic_quality_−ε1/ε2_at_633_nm": 2.0, "colour_CIELAB": {"L*": 88, "a*": 6, "b*": 1, "C*": 6}, "sunlight_absorbed_by_an_opaque_piece_percent": 24, "daylight_through_a_10_nm_film_percent": 37, "width_of_hyperbolic_range_eV": 0.0, "absorption_of_a_small_sphere_in_water_um2_per_um3": {"400 to 700 nm": 27, "700 to 1350 nm": 2.8}, "mean_interband_ε2_from_800_to_2500_nm": 37}, "ground_state": {"method": "r²SCAN", "program": "dft", "energy_above_hull_meV_per_atom": 57, "magnetic_order": "none"}, "notes_on_the_results": {"notes": ["The free electrons' plasma energy is 5.43 eV (5.5 across c and 5.4 along c). With the transitions between bands, the lowest plasmon lies at 11.37 eV, where the mean ε₁ rises through zero and ε₂, with the free electrons' part, is 0.53.", "Up to 8 eV, the mean ε₂ of the transitions between bands has a local peak of 6.6 at 4.9 eV. It is already over 1 at 0.3 eV, the lowest energy that is looked at, so no onset is given. A clear window, in which it stays under 1 just above the plasmon, is looked for only where the plasmon lies under 5 eV.", "Between 0.5 and 5 eV, a small sphere of it in water absorbs with its most prominent peak at 3.36 eV, where its cross-section for each volume is 96 μm² per μm³ and ε is −3.1 + 3.7i. The sphere's plasmon needs ε₁ near −3.5 and a small ε₂."]}, "run_times": {"this_property": ["r²SCAN single point with independent-particle optics (12 atoms, 256 k-points, 163 bands, k·p interpolation between the k-points): 2.3 min on 4 vCPUs (AMD EPYC)."]}}